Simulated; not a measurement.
{"formula": "CeTe2", "space_group": "Immm", "property": "band gap", "method": {"name": "HSE06, without phonons or spin–orbit coupling", "program": "dft", "known_error": "In our tests HSE06 left no gap in two magnets that are measured to have one of about 1 eV or more."}, "notes": ["The calculation keeps the crystal's symmetry, so it could miss a gap that needs orbitals or charges to order, or atoms to pair.", "The remaining notes are on the crystal's structure and ground state.", "r²SCAN leaves the 4f electron of trivalent Ce at the Fermi level, which can make an insulator a metal. A partly filled 4f shell has several states in r²SCAN, and a calculation can end in one that is up to 0.1 eV per atom above the lowest.", "r²SCAN+rVV10 can give a metal moments that are too large, or that the real one lacks, and can choose the wrong order."], "caution": "The crystal's structure or ground state is in some doubt; see the notes after the results.", "structure": {"cell": {"a": 4.378, "b": 6.129, "c": 14.447}, "sites": [["Ce", "4i", 0, 0, 0.3597], ["Te", "4g", 0, 0.2525, 0], ["Te", "4j", 0.5, 0, 0.2054]], "relaxed_in": "r²SCAN+rVV10", "starting_structure": "a guess, made by putting other elements into another crystal's structure, and relaxing or resizing it with learned potentials"}, "values": {"band_gap_eV": 0.0, "sizes_of_the_largest_moments_within_atomic_spheres_μB": {"Ce": 1.0}}, "measured": ["Measured on CeTe2 (P4/nmm): ordered moment 0.98 μB (for Ce, neutron powder diffraction)."], "ground_state": {"method": "r²SCAN+rVV10", "program": "dft", "energy_above_hull_meV_per_atom": 40, "band_gap_eV": 0.0, "band_gap_with_spin_orbit_eV": 0.0, "magnetic_order": "antiferromagnetic", "kind_of_order_is_decided_in_this_method": false}, "notes_on_the_results": {"notes": ["The remaining notes are on the crystal's structure and ground state.", "Another structure of this formula, one from the Materials Project in space group P4/nmm, lies 36 meV per atom below the crystal.", "The magnetic order is undecided, since the lowest states are too close to rank with confidence."]}, "run_times": {"this_property": ["HSE06 single point with band energies (12 atoms, 36 k-points, bands at 5 k-points, spin-polarised): 48 min on 16 vCPUs (Intel Xeon).", "HSE06 single point with band energies (12 atoms, 36 k-points, bands at 5 k-points, spin-polarised): 17 min on 32 vCPUs (Intel Xeon).", "PBEsol+U single point, 2 runs (12 atoms, 9 k-points, spin-polarised): 19 s to 2.5 min each on 4 vCPUs (Intel Xeon).", "PBEsol+U search for the lowest filling of the orbitals (12 atoms, 9 k-points, spin-polarised, light settings): 66 s on 4 vCPUs (Intel Xeon).", "Together these used 22 vCPU-hours."]}}